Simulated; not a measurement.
{"formula": "Ca2Ge2Sb", "space_group": "P4/mbm", "property": "orbital make-up of the electronic states", "method": {"name": "r²SCAN+rVV10, with Löwdin's projections of the states", "program": "our DFT code", "known_error": "In our tests on 61 crystals, our DFT code and VASP agreed within 0.05 eV on a centre and 1 point on a share nine times in ten, but another choice of orbitals often changes a share by 10 to 60% of itself, and typically moves a centre by 0.1 eV, or by 0.3 for an early metal's d and 0.7 for a metal's p."}, "notes": ["Our DFT code projects the states on free atoms' orbitals, made orthogonal by Löwdin's method, and our own script averages over energy, so counts and shares are approximate.", "A shell's centre is the mean energy of the middle 80% of its filled states, over all its element's atoms, and its marks are the means around their 10% and 90% points. Its count includes its share of the bonds, so a formally empty shell has one too.", "Energies are from the Fermi level, and states are counted down to −17 eV. A shell may have gaps between its marks, so its centre is a mean and needn't be a level. Weight in a distant band can pull a mark far out, and the centre too.", "Densities of states are of both spins, and are converged to about 5%, except beside narrow peaks and in dips. Those at the Fermi level are averaged over about 0.1 eV, so beside a steep edge they take in its tail.", "The rest of the states lies in shells that aren't named, such as most elements' outer s, or in no orbital, as between the atoms. Most metals' empty p shells aren't projected on, so their neighbours' counts and shares take in part of that weight.", "The empty d shell of Ca is projected on for the shares, and not for the counts.", "The d shell of Ca is wide enough to take in part of the neighbours' states, so its weight at the Fermi level can be too high.", "These states are calculated without spin–orbit coupling, which would split Sb 5p."], "values": {"filled_shells": {"Ge 4s": {"electrons_per_atom": 1.6, "centre_eV": -8.34, "lower_mark_eV": -10.8, "upper_mark_eV": -3.7}, "Ge 4p": {"electrons_per_atom": 3.4, "centre_eV": -2.52, "lower_mark_eV": -6.7, "upper_mark_eV": -0.7}, "Sb 5s": {"electrons_per_atom": 1.8, "centre_eV": -9.2, "lower_mark_eV": -11.1, "upper_mark_eV": -3.2}, "Sb 5p": {"electrons_per_atom": 3.6, "centre_eV": -3.06, "lower_mark_eV": -6.4, "upper_mark_eV": -1.1}}, "states_at_the_fermi_level_per_eV_per_atom": 0.22, "mean_states_per_eV_per_atom_in_ranges_from_the_fermi_level": {"−1.5 to 0 eV": 0.47, "−0.3 to 0 eV": 0.24, "0 to 0.3 eV": 0.27, "0 to 1.5 eV": 0.39}, "shares_at_the_fermi_level_percent": {"Ge 4p": 42, "Ca 3d": 25, "Sb 5p": 18, "Ge 4s": 5, "Sb 5s": 4, "the rest": 5}, "states_at_the_fermi_level_per_eV_per_atom_of_its_element": {"Ca 3d": 0.14, "Ge 4s": 0.029, "Ge 4p": 0.23, "Sb 5s": 0.049, "Sb 5p": 0.2}}, "structure": {"cell": {"a": 7.509, "c": 4.358}, "sites": [["Ca", "4g", 0.1786, 0.6786, 0], ["Ge", "4h", 0.3832, 0.8832, 0.5], ["Sb", "2b", 0, 0, 0.5]], "relaxed_in": "r²SCAN+rVV10", "starting_structure": "a calculated one from the Alexandria database"}, "ground_state": {"method": "r²SCAN+rVV10", "program": "our DFT code", "energy_above_hull_meV_per_atom": 109, "magnetic_order": "none"}, "notes_on_the_results": {"notes": ["Within 1.5 eV of the Fermi level the density of states, per eV and atom and averaged over about 0.1 eV, is highest (0.75) at −1.15 eV. Within 1.5 eV of the Fermi level it is lowest (0.22) at the Fermi level."]}, "run_times": {"this_property": ["Our DFT code, r²SCAN+rVV10 single point with density of states, 2 runs (10 atoms, 200 k-points, 1,215-point k-mesh for the density of states): 18 to 21 s each on 16 vCPUs (AMD EPYC).", "Of these, the runs added for the analysis of the shells (methods run: r²SCAN+rVV10) used 4.8 vCPU-minutes.", "Of these, the runs added for the analysis of the Fermi level (methods run: r²SCAN+rVV10) used 5.6 vCPU-minutes.", "A calculation may also rest on runs that weren't added for it."]}}